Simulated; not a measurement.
{"formula": "Na4MnO4", "space_group": "P-1", "property": "effective masses", "method": {"name": "r²SCAN+U without spin–orbit coupling or phonons, as the bare bands' conductivity masses, averaged over each edge's carriers at 300 K", "program": "The DFT code and BoltzTraP2 26.3.1"}, "notes": ["A carrier's mass is the harmonic mean over directions.", "The distance to the next band is the least at one k-point, among the states within 0.1 eV of the edge.", "A density-of-states mass is that of one band with both spins which would hold as many carriers.", "The moments are held in their order, which a real crystal may have lost at 300 K. Another order, even of nearly the same energy, can halve or double a heavy mass.", "These masses can depend strongly on the U, and with the same U two codes differed by a quarter in one of our tests. Real carriers in such a crystal may hop as small polarons, which are left out.", "Coordinates of k are in the reciprocal axes of the conventional cell.", "The remaining notes are on the crystal's structure and ground state.", "In our tests on oxides, the gap in r²SCAN with a U missed measured ones by 0.5 eV on average, and was about as often too wide as too narrow.", "r²SCAN+U can choose the wrong magnetic order, or give one to a crystal that really has none."], "caution": "Some of these results are doubtful; see the notes after them.", "structure": {"cell": {"a": 5.562, "b": 5.796, "c": 8.515, "alpha": 88.03, "beta": 70.96, "gamma": 67.78}, "sites": [["Na", "2i", 0.0501, 0.2251, 0.4342], ["Na", "2i", 0.2129, 0.2511, 0.024], ["Na", "2i", 0.2506, 0.734, 0.1722], ["Na", "2i", 0.4316, 0.2674, 0.6137], ["Mn", "2i", 0.3951, 0.7833, 0.7544], ["O", "2i", 0.1931, 0.9912, 0.6435], ["O", "2i", 0.2545, 0.6089, 0.9114], ["O", "2i", 0.3247, 0.4708, 0.3819], ["O", "2i", 0.4485, 0.0207, 0.1989]], "relaxed_in": "r²SCAN+U (U = 1.7 eV on Mn)", "starting_structure": "a calculated one from the Materials Project"}, "values": {"electron_mass_mₑ": 3.3, "electron_masses_by_direction_mₑ": {"at 2° from the normal to the bc plane": 2.2, "at 20° from b": 2.7, "at 18° from c": 10}, "electron_density_of_states_mass_mₑ": 2.1, "effective_density_of_conduction_states_at_300_K_per_cm3": 7.5e+19, "conduction_bottom_at": "zone-boundary point k = (0.5, 0, 0)", "distance_to_the_next_conduction_band_of_its_spin_eV": 0.11, "distance_to_the_conduction_bottom_of_the_other_spin_eV": 1.09, "hole_mass_mₑ": 3.3, "hole_masses_by_direction_mₑ": {"at 17° from b": 1.3, "at 11° from the normal to the bc plane": 9.0, "at 18° from c": 20}, "hole_density_of_states_mass_mₑ": 3.2, "effective_density_of_valence_states_at_300_K_per_cm3": 1.4e+20, "valence_top_at": "Γ", "distance_to_the_next_valence_band_of_its_spin_eV": 0.02, "distance_to_the_valence_top_of_the_other_spin_eV": 1.78}, "ground_state": {"method": "r²SCAN+U", "program": "dft", "energy_above_hull_meV_per_atom": 27, "magnetic_order": "ferromagnetic", "kind_of_order_is_decided_in_this_method": false}, "notes_on_the_results": {"notes": ["The gap of these bands, 1.02 eV, is well under HSE06's, 2.38, but HSE06 can overstate the gaps of such compounds, so either may be the nearer.", "The remaining notes are on the crystal's structure and ground state.", "The magnetic order is undecided, since the lowest states are too close to rank with confidence.", "The gap depends on the order: in r²SCAN+U and on the same k-points, another state, with opposed spins and no net moment, has a gap that is 0.20 eV wider."], "on_the_method": {"known_error": "We have no test on magnets or on bands as narrow as its electrons' and holes', whose masses depend strongly on the functional and the U, and whose real carriers often hop as small polarons."}}, "run_times": {"this_property": ["r²SCAN+U single point with band energies, 5 runs (18 atoms, 192 k-points, spin-polarised): from 20 s (bands at 114 k-points) to 2.4 min (bands at 320 k-points) on 16 vCPUs, summing to 7.1 min.", "BoltzTraP2, band interpolation and Boltzmann transport (18 atoms, 6 bands, 630 irreducible k-points): 8 s on 4 vCPUs (AMD EPYC).", "Together these used 1.9 vCPU-hours."]}}